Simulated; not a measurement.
{"formula": "Nb4Ru4Ir", "space_group": "I4/mmm", "property": "electric field gradients and quadrupole couplings", "method": {"name": "r²SCAN", "program": "dft", "known_error": "These runs use's own PAW data, which differ from the ground state's."}, "notes": ["The gradients are for atoms at rest. Vzz is the tensor's principal value of largest size. A coupling is the size of eQVzz/h, for the isotope's tabulated quadrupole moment Q (Stone, IAEA, INDC(NDS)-0833, 2021).", "Spin–orbit coupling is left out, which can move the gradients at and beside Ir. In our tests it moved some heavy elements' by next to nothing, and Bi's in Bi₂Se₃ by over half."], "caution": "Some of these results are doubtful; see the notes after them.", "structure": {"cell": {"a": 8.459, "c": 3.933}, "sites": [["Nb", "8i", 0.3106, 0, 0], ["Ru", "8h", 0.3359, 0.3359, 0], ["Ir", "2a", 0, 0, 0]], "relaxed_in": "r²SCAN", "starting_structure": "a calculated one from the Alexandria database"}, "values": {"sites": {"Nb": {"Vzz_1e21_V_per_m2": 3.12, "asymmetry": 0.39, "isotope": "93Nb", "quadrupole_coupling_size_MHz": 24.2, "highest_NQR_line_MHz": 3.98}, "Ru": {"Vzz_1e21_V_per_m2": -2.88, "asymmetry": 0.74, "isotope": "101Ru", "quadrupole_coupling_size_MHz": 32.0, "highest_NQR_line_MHz": 8.84}, "Ir": {"Vzz_1e21_V_per_m2": -8.22, "asymmetry": 0.0, "Vzz_axis": "along c", "isotope": "191Ir", "quadrupole_coupling_size_MHz": 162, "highest_NQR_line_MHz": 81.1}}}, "ground_state": {"method": "r²SCAN", "program": "dft", "energy_above_hull_meV_per_atom": 78, "magnetic_order": "none"}, "notes_on_the_results": {"notes": ["By Löwdin's projections in the DFT code, Ir's d orbitals hold 7.87 electrons, and dxy + dx²−y² − (dxz + dyz)/2 − dz² is −0.05, with z along the axis of Vzz. These counts move charge from anions to cations, so they compare only between sites with like neighbours, and to about 0.03 electron. A positive imbalance makes Vzz more positive, but uneven p orbitals, which aren't counted, often outweigh it.", "The gradient at Ir is less sure than the known error says.", "At Nb and Ru, a coarser mesh of k-points may change the gradient by up to a quarter, or by 0.04 × 10²¹ V/m² where it is small."]}, "run_times": {"this_property": ["r²SCAN single point with electric field gradients (9 atoms, 3,000 k-points): 50 s on 4 vCPUs (Intel Xeon).", "r²SCAN single point with electric field gradients on a coarser k-mesh as a check (9 atoms, 1,440 k-points): 56 s on 4 vCPUs (Intel Xeon).", "r²SCAN single point (9 atoms, 648 k-points): 15 s on 4 vCPUs (AMD EPYC).", "Together these used 8.1 vCPU-minutes."]}}